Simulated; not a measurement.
{"formula": "AgAuIn", "space_group": "I4mm", "property": "Bader charges", "method": {"name": "r²SCAN, with Bader's analysis of the density", "program": "our DFT code", "known_error": "In our tests on over 100 crystals, our DFT code's and VASP's mean charges of an element differed by 0.01 e in the median, and by about 0.3 e at most, in perchlorates, where our DFT code's match a calculation with all the electrons."}, "notes": ["A Bader charge is not an oxidation state: in a salt it's usually smaller, and in an alloy it also counts how the atoms share the space.", "Our own script averages the atoms' charges, and gives any maximum of the density on a bond between two like atoms of a non-metal or metalloid to those atoms.", "Electrons between the atoms, as in an electride, count as an atom's unless the density has a maximum there.", "The values leave out spin–orbit coupling."], "values": {"mean_charges_e": {"Ag": -0.02, "Au": -0.63, "In": 0.65}, "mean_basin_volumes_Å3": {"Ag": 18.0, "Au": 22.2, "In": 17.6}}, "structure": {"cell": {"a": 3.65, "c": 8.675}, "sites": [["Ag", "2a", 0, 0, 0], ["Au", "2a", 0, 0, 0.3364], ["In", "2a", 0, 0, 0.6699]], "relaxed_in": "r²SCAN", "starting_structure": "a calculated one from the Alexandria database"}, "ground_state": {"method": "r²SCAN", "program": "our DFT code", "energy_above_hull_meV_per_atom": 63, "magnetic_order": "none"}, "run_times": {"this_property": ["Our DFT code, r²SCAN single point with Bader charges (3 atoms, 3,888 k-points): 24 s on 4 vCPUs (AMD EPYC)."]}}